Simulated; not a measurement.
{"formula": "Ba3IrCl2", "space_group": "C2/m", "property": "relaxed structure and formation energy", "method": {"name": "r²SCAN+rVV10", "program": "our DFT code"}, "notes": ["A learned potential took the relaxation's first steps, and DFT finished it. No distortion of lower symmetry was looked for, except any that an order of spins or orbitals brings, so the crystal may be unstable against one.", "The values with spin–orbit coupling rest on a further run, with no atom moved. All the others leave it out. In our tests on six compounds, our DFT code and VASP differed by 0.01 eV per atom on average in the coupling's effect on the formation energy.", "The hull is built from a list of measured and predicted phases of these elements, in the same method. Most of those were relaxed by a learned potential and then loosely by DFT, which in a few left the potential's cell as it was.", "In our tests the cohesive energies of 22 transition metals missed by 0.4 eV per atom on average, and a compound carries its elements' errors in proportion.", "The states at the Fermi level are averaged over about 0.1 eV.", "A label such as Ba1 counts that element's sites, in the structure's order.", "The formation energy is relative to bcc Ba, fcc Ir and Cl₂ molecules.", "Our list of phases has no other structure of this formula, so none was compared."], "values": {"formation_energy_eV_per_atom": -1.607, "energy_above_hull_meV_per_atom": 26, "cohesive_energy_eV_per_atom": 4.42, "band_gap_eV": 0.0, "states_at_fermi_level_per_eV_per_atom": 0.65, "unenhanced_sommerfeld_coefficient_mJ_per_K2_per_mol_of_atoms": 1.53, "density_g_per_cm3": 5.67, "volume_Å3_per_atom": 32.96, "magnetic_order": "none", "formation_energy_with_spin_orbit_eV_per_atom": -1.587, "band_gap_with_spin_orbit_eV": 0.0, "states_at_fermi_level_with_spin_orbit_per_eV_per_atom": 0.66, "dimensions_of_bonding": 3, "is_polar": false, "nearest_neighbours_Å": {"Ba–Ir": 3.02, "Ba–Cl": 3.2}, "neighbours": {"Ba1": "2 Ir at 3.03 Å and 4 Cl (1 at 3.20, 1 at 3.24 and 2 at 3.33 Å)", "Ba2": "2 Ir at 3.02 and 3.04 Å and 4 Cl (2 at 3.26 and 2 at 3.40 Å)", "Ir": "6 Ba (2 at 3.02, 2 at 3.03 and 2 at 3.04 Å) [octahedron, angles 84 to 94°]", "Cl1": "6 Ba (2 at 3.24 and 4 at 3.26 Å) [ClBa₆ octahedron, angles 85 to 95°]", "Cl2": "6 Ba (2 at 3.20 and 4 at 3.40 Å) [ClBa₆ octahedron, angles 82 to 98°]", "Cl3": "6 Ba (2 at 3.26, 2 at 3.33 and 2 at 3.40 Å) [ClBa₆ octahedron, angles 81 to 101°]"}, "lowest_mixture_of_other_formulas": [{"formula": "BaCl2", "space_group": "Pnma", "share_of_atoms": 0.405, "formation_energy_eV_per_atom": -3.03, "structure_is_from": "the Materials Project"}, {"formula": "Ba2Ir2Cl", "space_group": "R-3m", "share_of_atoms": 0.318, "formation_energy_eV_per_atom": -1.14, "structure_is_by_analogy": true}, {"formula": "Ba6Ir", "space_group": "Pnma", "share_of_atoms": 0.278, "formation_energy_eV_per_atom": -0.159, "structure_is_from": "Alexandria"}], "energy_above_that_mixture_meV_per_atom": 26}, "structure": {"cell": {"a": 7.759, "b": 13.4, "c": 8.033, "beta": 108.7}, "sites": [["Ba", "4i", 0.2824, 0, 0.7772], ["Ba", "8j", 0.2467, 0.3212, 0.7736], ["Ir", "4g", 0, 0.3321, 0], ["Cl", "2a", 0, 0, 0], ["Cl", "2d", 0, 0.5, 0.5], ["Cl", "4h", 0, 0.1575, 0.5]], "relaxed_in": "r²SCAN+rVV10", "before_relaxation": {"source": "a calculated one from the Alexandria database", "space_group": "C2/m", "cell": {"a": 7.923, "b": 13.708, "c": 8.272, "beta": 108.59}, "sites": [["Ba", "4i", 0.2838, 0, 0.7777], ["Ba", "8j", 0.2472, 0.3208, 0.777], ["Ir", "4g", 0, 0.3328, 0], ["Cl", "2a", 0, 0, 0], ["Cl", "2d", 0, 0.5, 0.5], ["Cl", "4h", 0, 0.1606, 0.5]]}}, "notes_on_the_results": {"notes": ["Through its 4 Cl, each Ba shares edges with 5 Ba, and corners with 10 Ba (Ba–Cl–Ba 81 to 180°). That count leaves out Ir.", "The relaxed crystal is itself among the listed phases, one from Alexandria.", "No lower state came from starting with parallel or opposed spins. The first, coarse run had moments, which died in the relaxation."], "on_the_method": {"known_error": "On compounds with a large volume per atom in our tests, it missed measured formation enthalpies by 0.06 eV per atom and volumes by 1.7% on average. Its competing phases and elements may have used any of our builds. Put on one zero, their energies agreed within 0.13 meV per atom in nine of ten, but about one magnetic run in fifty ended in another state."}}, "run_times": {"relaxation_and_ground_state": ["The learned potential PET-MAD, first guess at the structure, which DFT may not use (12 atoms): 13 s on 4 vCPUs (AMD EPYC).", "Our DFT code, r²SCAN+rVV10 single point (12 atoms, 3×3×3 k-mesh, spin-polarised): 18 s on 4 vCPUs (Intel Xeon).", "Our DFT code, r²SCAN+rVV10 single point, 16 runs: from 4 s (12 atoms, 100 k-points, light settings) to 43 s (24 atoms, 50 k-points, spin-polarised, light settings) on 16 vCPUs, summing to 5.2 min.", "Our DFT code, r²SCAN+rVV10 relaxation, 2 runs (12 atoms, 96 k-points, spin-polarised, 4 steps): 18 to 40 s each on 16 vCPUs (AMD EPYC).", "Our DFT code, r²SCAN+rVV10 single point with band energies (12 atoms, 5×5×5 k-mesh, bands at 193 k-points): 12 s on 16 vCPUs (AMD EPYC).", "Our DFT code, r²SCAN+rVV10 single point with density of states (12 atoms, 63 k-points, 504-point k-mesh for the density of states): 17 s on 16 vCPUs (AMD EPYC).", "Our DFT code, r²SCAN+rVV10+SOC single point with density of states (12 atoms, 63 k-points, 504-point k-mesh for the density of states): 38 s on 16 vCPUs (AMD EPYC).", "Together these used 2.0 vCPU-hours."]}}